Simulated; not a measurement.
{"formula": "Cs2MgSn3Se8", "space_group": "P2_12_12_1", "property": "a calculation that gave no result", "of": "the gap in a hybrid made for molecules, with unscreened exchange at long range", "method": {"name": "a long-range corrected hybrid, starting from the crystal as relaxed in r²SCAN+rVV10", "program": "The DFT code and perhaps", "settings": {"hybrid": "LC-wPBE"}, "in_general": "CAM-B3LYP (Yanai et al., 2004) and LC-ωPBE (Vydrov and Scuseria, 2006) lack a crystal's screening. Spin–orbit coupling and zero-point motion are left out. Allowing for those, in our tests CAM-B3LYP's gaps were 1 to 3 eV too wide in semiconductors and main-group oxides, and LC-ωPBE's 4 to 5, reaching 5 and 7 with partly filled d shells. CAM-B3LYP was within about 1 eV in alkali halides and alkaline-earth fluorides. The DFT code gives the levels and the moments. Our own scripts find the band edges, taking levels between the k-mesh's points from a like hybrid of shorter range."}, "notes": ["Its times may leave out other runs that it had begun."], "structure": {"cell": {"a": 7.93, "b": 12.675, "c": 18.502}, "sites": [["Cs", "4a", 0.2426, 0.1835, 0.1545], ["Cs", "4a", 0.2483, 0.8753, 0.0524], ["Mg", "4a", 0.0171, 0.998, 0.3459], ["Sn", "4a", 0.0043, 0.4822, 0.6525], ["Sn", "4a", 0.232, 0.4289, 0.9848], ["Sn", "4a", 0.2392, 0.4443, 0.3209], ["Se", "4a", 0.0104, 0.1166, 0.9529], ["Se", "4a", 0.0144, 0.1114, 0.739], ["Se", "4a", 0.0268, 0.8791, 0.2329], ["Se", "4a", 0.035, 0.8737, 0.4564], ["Se", "4a", 0.2338, 0.6254, 0.1571], ["Se", "4a", 0.2379, 0.6258, 0.9519], ["Se", "4a", 0.2466, 0.8637, 0.85], ["Se", "4a", 0.2483, 0.6416, 0.3548]], "relaxed_in": "r²SCAN+rVV10", "starting_structure": "a measured one from the Crystallography Open Database"}, "notes_on_the_results": {"notes": ["The run of LC-ωPBE didn't finish."]}, "run_times": {"this_calculation": ["LC-ωPBE single point (56 atoms, 4 k-points): 17 min on 32 vCPUs (AMD EPYC).", "The DFT code, double-range-separated hybrid single point with band energies, unfinished (56 atoms, 4 k-points, bands at 1 k-point): 10 h on 32 vCPUs (Intel Xeon).", "Together these used 329 vCPU-hours."]}}